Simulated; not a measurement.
{"formula": "RbLiTeI6", "space_group": "P312", "property": "spin–orbit splittings at the band edges", "method": {"name": "r²SCAN with spin–orbit coupling", "program": "dft", "known_error": "In our tests on 11 semiconductors with no atom heavier than tellurium, r²SCAN's split-off energies were typically 5% under the measured ones (in Carrier and Wei, arXiv:cond-mat/0403409), while its gaps are usually too narrow, and its spin splittings have had only one test against measurement (Sakano et al., arXiv:1205.3005)."}, "notes": ["The bands, and so the gap, were made self-consistent with spin–orbit coupling, with no atom moved.", "Coordinates of k are in the reciprocal axes of the conventional cell.", "The remaining notes are on the crystal's structure and ground state.", "The gap of a halide in r²SCAN+rVV10 is typically 25 to 35% too narrow, by our tests.", "With spin–orbit coupling a gap in r²SCAN+rVV10 is usually too narrow, so it needn't be nearer the real one than the gap without."], "structure": {"cell": {"a": 7.612, "c": 7.787}, "sites": [["Rb", "1a", 0, 0, 0], ["Li", "1d", "1/3", "2/3", 0.5], ["Te", "1f", "2/3", "1/3", 0.5], ["I", "6l", 0.371, -0.0013, 0.7202]], "relaxed_in": "r²SCAN+rVV10", "starting_structure": "a calculated one from the Alexandria database"}, "values": {"r²SCAN_gap_without_the_coupling_eV": 2.13, "r²SCAN_gap_with_the_coupling_eV": 1.71, "valence_top_at": "near k = (0.33, 0.33, 0.42)", "conduction_bottom_at": "near k = (0.33, 0.33, 0.25)", "valence_spin_splitting_meV": 130, "conduction_spin_splitting_meV": 290}, "ground_state": {"method": "r²SCAN+rVV10", "program": "dft", "energy_above_hull_meV_per_atom": 67, "magnetic_order": "none"}, "notes_on_the_results": {"notes": ["Without the coupling, neither edge is a threefold level that lies clear of the other bands, so no split-off energy is given.", "Spins at the valence edge: the band's two branches lie 129 meV apart, with their spins along [0 0 1]. The edge is a valley away from the k-points at which time reversal makes them meet, so it has no linear coefficient. Of such points the band comes nearest to the edge at A, 48 meV lower, near which its branches part by 2αk, with α of 0.11 eV Å along [0 0 1] and next to nothing across it.", "Spins at the conduction edge: the band's two branches lie 288 meV apart, with their spins along [0 0 1]. The edge is a valley away from the k-points at which time reversal makes them meet, so it has no linear coefficient. Of such points the band comes nearest to the edge at A, 88 meV higher, near which its branches part by 2αk, with α of 0.46 eV Å along [0 0 1] and 0.36 across it."]}, "run_times": {"this_property": ["r²SCAN single point, 2 runs (9 atoms): 19 s (3×3×3 k-mesh) and 37 s (5×5×5 k-mesh) on 4 vCPUs (Intel Xeon).", "r²SCAN single point with band energies, 3 runs (9 atoms, 3×3×3 k-mesh): from 15 s (bands at 12 k-points) to 36 s (bands at 40 k-points) on 4 vCPUs (Intel Xeon), summing to 71 s.", "r²SCAN+SOC single point with band energies (9 atoms, 3×3×3 k-mesh, with a search for the band edges over many further k-points): 27 s on 16 vCPUs (AMD EPYC).", "Together these used 16 vCPU-minutes."]}}